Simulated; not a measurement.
{"formula": "Au4Al3Sn", "space_group": "Pmm2", "property": "Mössbauer parameters", "of": {"nucleus": "119Sn"}, "method": {"name": "r²SCAN", "program": "dft", "known_error": "In our tests its isomer shifts missed 27 measured ones by 0.12 mm/s on average, and its splittings were typically a quarter off, and too large for tin(II)."}, "notes": ["The parameters are for atoms at rest. Velocities are for the γ ray of 23.87 keV. The splitting has the sign of eQVzz, for the excited level's tabulated quadrupole moment Q of −132 mb (Stone, IAEA, INDC(NDS)-0833, 2021).", "The isomer shift is against CaSnO₃ or SnO₂, from the density at the nucleus by a straight line that is fitted to the measured shifts of 27 sites. How well it ranks similar crystals hasn't been tested.", "Spin–orbit coupling is left out, which can move the gradients at and beside Au and Sn. In our tests it moved some heavy elements' by next to nothing, and Bi's in Bi₂Se₃ by over half.", "Where the asymmetry is near 1, the signs and Vzz's axis say little."], "values": {"sites": {"Sn": {"isomer_shift_mm_per_s": 2.22, "quadrupole_splitting_mm_per_s": 0.57, "Vzz_1e21_V_per_m2": -6.12, "asymmetry": 0.87, "Vzz_axis": "along b"}}}, "structure": {"cell": {"a": 3.382, "b": 4.177, "c": 10.303}, "sites": [["Au", "1a", 0, 0, 0], ["Au", "1b", 0, 0.5, 0.1988], ["Au", "1c", 0.5, 0, 0.4858], ["Au", "1d", 0.5, 0.5, 0.6691], ["Al", "1a", 0, 0, 0.7231], ["Al", "1b", 0, 0.5, 0.4448], ["Al", "1c", 0.5, 0, 0.2391], ["Sn", "1d", 0.5, 0.5, 0.9308]], "relaxed_in": "r²SCAN", "starting_structure": "a guess, made by putting other elements into another crystal's structure, and relaxing or resizing it with learned potentials"}, "ground_state": {"method": "r²SCAN", "program": "dft", "energy_above_hull_meV_per_atom": 102, "magnetic_order": "none"}, "notes_on_the_results": {"notes": ["By Löwdin's projections, Sn's valence shell holds 1.59 s and 2.67 p electrons, of which the p orbital along the axis of Vzz holds 0.94 electrons, and the two across it 0.86 each on average. These counts move charge from anions to cations, so they compare only between sites with like neighbours, and to about 0.03 electron. In our tests an imbalance of under 0.2 electron followed the gradient poorly. In a few test crystals an s electron was worth about +3.6 mm/s of shift, and a p electron −0.4."]}, "run_times": {"this_property": ["r²SCAN single point with electric field gradients, 2 runs (8 atoms): 17 s (1,320 k-points) and 66 s (2,640 k-points) on 16 vCPUs (Intel Xeon).", "r²SCAN single point (8 atoms, 594 k-points): 85 s on 4 vCPUs (Intel Xeon).", "Together these used 28 vCPU-minutes."]}}